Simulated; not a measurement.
{"formula": "La4FeSb2S10", "space_group": "Pbcm", "property": "vacancy", "of": {"defect": "La vacancy", "site": ["La", "4d", 0.1907, 0.618, 0.25], "charge": 0}, "method": {"name": "r²SCAN supercell, relaxed in a fixed cell", "program": "dft", "known_error": "In 25 pure metals the vacancy's energy was 0.3 eV from the measured one on average and up to 1.1 eV off, and five vacancies other than O's in compounds with a gap were 0.2 to 1.1 eV too low; no alloy or metallic compound was checked, and of magnetic compounds only two oxides, whose O vacancies were 0.3 and 0.9 eV too high."}, "notes": ["It is in an antiferromagnetic supercell of 136 atoms that repeats every 15.4 Å.", "In the compound the chemical potential of La is at most its element's, and wherever it is lower, the vacancy costs less by as much.", "Only the neutral defect was calculated, though in a crystal with a gap a charged one may cost less.", "An element's sites are numbered in the order in which the structure lists them.", "The values leave out spin–orbit coupling.", "The remaining notes are on the crystal's structure and ground state.", "r²SCAN can choose the wrong magnetic order, or give one to a crystal that really has none."], "caution": "The crystal's structure or ground state is in some doubt; see the notes after the results.", "values": {"formation_energy_with_its_atom_put_in_its_element_eV": 5.61, "the_same_with_no_atom_moved_eV": 6.53, "element_as": "double hcp La (space group P6_3/mmc)", "change_of_net_moment_muB": 1.0}, "structure": {"cell": {"a": 15.109, "b": 7.679, "c": 13.352}, "sites": [["La", "4c", 0.1245, 0.25, 0], ["La", "4c", 0.6256, 0.25, 0], ["La", "4d", 0.1907, 0.618, 0.25], ["La", "4d", 0.4376, 0.3773, 0.25], ["Fe", "4c", 0.3767, 0.25, 0], ["Sb", "4d", 0.0366, 0.9566, 0.25], ["Sb", "4d", 0.2841, 0.0455, 0.25], ["S", "4d", 0.1265, 0.2354, 0.25], ["S", "4d", 0.3739, 0.7598, 0.25], ["S", "8e", 0.0441, 0.5744, 0.1049], ["S", "8e", 0.2088, 0.588, 0.605], ["S", "8e", 0.2914, 0.0768, 0.6012], ["S", "8e", 0.4639, 0.0884, 0.1045]], "relaxed_in": "r²SCAN", "starting_structure": "a measured one from the Crystallography Open Database"}, "ground_state": {"method": "r²SCAN", "program": "dft", "energy_above_hull_meV_per_atom": 0, "magnetic_order": "antiferromagnetic"}, "notes_on_the_results": {"notes": ["Of the sites that DFT relaxed, the cheapest is La3. In the unrelaxed cell, electrons or holes crowd the bands, for which our own rough estimate has taken 0.34 eV off. Without such corrections, relaxing gains 1.26 eV.", "Relaxing moves the nearest atoms: 8 S by between 0.03 Å inwards and 0.11 Å outwards; 1 Sb by 0.23 Å inwards.", "The crystal's gap in r²SCAN is 0.39 eV, and the vacancy leaves 9.0 empty states in it, about 0.2 eV above the valence band.", "The vacancy is set against the supercell relaxed without it, which lies 0.17 eV under the undistorted crystal. A learned potential (PET-OMat) gave DFT its first guesses. It finds the crystal itself ready to distort, as DFT does, so it didn't look for other minima, and one may be lower. 24 further starting structures for DFT, on three of the sites, had a new bond between two of the vacancy's anions, or one anion moved into the empty site. One of the first kind gave the lowest form, though those anions moved apart again. Its lead over the other forms may include the crystal's own gain. Such a starting structure might lower another site too. Also relaxed: La4 from a starting structure with bonded anions, 0.11 eV higher (its largest move is S's 0.23 Å); La3 from its first guess, 0.12 eV higher (its largest move is Sb's 0.24 Å); La4 from its first guess, 0.22 eV higher (its largest move is Sb's 0.21 Å); La2 from a starting structure with an anion in the empty site, 0.46 eV higher; La2 from a starting structure with bonded anions, 0.48 eV higher; La2 from its first guess, 0.56 eV higher; La1, 0.58 eV higher; La3 from a starting structure with bonded anions, 1.28 eV higher; La2 from a starting structure with bonded anions, 1.91 eV higher.", "The remaining notes are on the crystal's structure and ground state.", "The ground state's band edges weren't searched for again with spin–orbit coupling, so its gap with that may be too wide.", "Without a U, the gap in r²SCAN of a compound with moments on an open d shell can be several times too narrow."]}, "run_times": {"this_property": ["The learned potential PET-OMat, relaxations of a supercell with a vacancy (135 atoms, 4 defect positions): 93 s on 16 vCPUs (AMD EPYC).", "r²SCAN relaxation in a fixed cell, 29 runs (4 k-points, spin-polarised): from 5.0 min (135 atoms, 8 steps) to 42 min (135 atoms, 49 steps) on 16 vCPUs (AMD EPYC), summing to 7.6 h.", "r²SCAN single point, 33 runs (spin-polarised): from 74 s (68 atoms, 8 k-points) to 13 min (135 atoms, 3×3×3 k-mesh) on 16 vCPUs (AMD EPYC), summing to 1.9 h.", "r²SCAN single point, 3 runs (3×3×3 k-mesh, spin-polarised): from 9.1 min to 12 min (both of those: 135 atoms) on 32 vCPUs (AMD EPYC), summing to 33 min.", "Together these used 171 vCPU-hours.", "Its runs, timed or not, include those on the perfect crystal, but not any shared ones behind its element's energy."]}}